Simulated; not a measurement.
{"formula": "ZrTi3Au4", "space_group": "P4mm", "property": "optical response and colour of a metal", "method": {"name": "r²SCAN", "program": "dft", "known_error": "In our tests on 21 metals, its reflectance near 633 nm missed the measured one by 4 percentage points in the median, but by 19 to 28 in copper, TiN and AuAl₂, and in an earlier test by 38 in VN."}, "notes": ["The spectrum is that of independent particles, without local fields or spin–orbit coupling. The free electrons' damping isn't calculated, but taken as 0.1 eV. The transitions between bands are smeared by 0.1 eV, and their lifetimes, which would smooth peaks and dips, are left out.", "A reflectance is a flat surface's at normal incidence, and the colour is that of its mirror reflection in daylight. They and ε are means over polarisations. The film is free-standing and has that mean ε, and the sunlight is AM1.5G. The sphere is far smaller than the wavelength, and a value for a range is a mean over photon energy.", "r²SCAN puts the filled d bands of Au too high, so any transitions from them begin too low, in a true metal by some tenths of an eV.", "The lowest plasmon is taken as the first energy at which ε₁ rises through zero with an ε₂ under 2, or under 5 if that zero is sharp. The strongest peak of energy loss can lie far higher. Over 8 eV ε₁ often grazes zero, so the plasmon can be many eV wide, and another zero could have counted. Its energy hasn't been tested against measurement."], "values": {"unscreened_plasma_energy_of_free_electrons_eV": 3.75, "least_unscreened_plasma_energy_over_polarisations_eV": 3.01, "polarisation_of_plasmon_and_onset": "across c", "lowest_plasmon_eV": 12.78, "interband_onset_eV": null, "reflectance_percent": {"450 nm": 50, "550 nm": 57, "633 nm": 57, "650 nm": 57}, "permittivity_at_633_nm": {"ε1": 3.2, "ε2": 26}, "interband_ε2": {"0.5 eV": 12, "0.75 eV": 27, "1 eV": 35, "1.25 eV": 28, "1.5 eV": 29, "2 eV": 26, "3 eV": 15, "5 eV": 9.9}, "colour_CIELAB": {"L*": 80, "a*": -1, "b*": 6, "C*": 6}, "sunlight_absorbed_by_an_opaque_piece_percent": 44, "daylight_through_a_10_nm_film_percent": 20, "width_of_hyperbolic_range_eV": 0.0, "absorption_of_a_small_sphere_in_water_um2_per_um3": {"400 to 700 nm": 14, "700 to 1350 nm": 4.1}, "mean_interband_ε2_from_800_to_2500_nm": 28}, "structure": {"cell": {"a": 4.789, "c": 6.153}, "sites": [["Zr", "1a", 0, 0, 0], ["Ti", "1b", 0.5, 0.5, 0.0074], ["Ti", "2c", 0.5, 0, 0.2839], ["Au", "1a", 0, 0, 0.498], ["Au", "1b", 0.5, 0.5, 0.5008], ["Au", "2c", 0.5, 0, 0.7694]], "relaxed_in": "r²SCAN", "starting_structure": "a calculated one from the Open Quantum Materials Database"}, "ground_state": {"method": "r²SCAN", "program": "dft", "energy_above_hull_meV_per_atom": 40, "magnetic_order": "none"}, "notes_on_the_results": {"notes": ["The free electrons' plasma energy is 3.75 eV (4.1 across c and 3.0 along c). The plasmon is given for light polarised across c, where the crystal conducts best. That polarisation's ε₁ first rises through zero at 0.63 eV, but with an ε₂ of 26 that is too damped to count as a plasmon. The lowest zero that is sharp, or has little loss, is the plasmon at 12.78 eV.", "Up to 8 eV, the mean ε₂ of the transitions between bands has a local peak of 36 at 1.0 eV. For light polarised across c, the ε₂ of the transitions between bands is already over 1 at 0.3 eV, the lowest energy that is looked at, so no onset is given. A clear window, in which it stays under 1 just above the plasmon, is looked for only where the plasmon lies under 5 eV.", "At 633 nm, by axis, ε is −0.97 + 25i across c and 12 + 30i along c.", "The absorption of a small sphere of it in water has no strong, clear peak between 0.5 and 5 eV, but rises to 47 μm² per μm³ by 5 eV. The sphere's plasmon needs ε₁ near −3.5 and a small ε₂.", "From 4.40 eV to 5.39 eV, ε₁ is negative for one polarisation and positive for another, and that is the widest of several such stretches. But to count as hyperbolic it has to be larger in size than ε₂ in both, and no such range is 0.05 eV wide. Within that stretch it comes nearest at 5.25 eV, where ε is −1.7 + 11i across c and 1.5 + 10i along c."]}, "run_times": {"this_property": ["r²SCAN single point with independent-particle optics (8 atoms, 567 k-points, 125 bands, k·p interpolation between the k-points): 1.9 min on 4 vCPUs (AMD EPYC)."]}}